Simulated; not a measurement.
{"formula": "Ti6ZnSn", "space_group": "Pm-3", "property": "Mössbauer parameters", "of": {"nucleus": "119Sn"}, "method": {"name": "r²SCAN", "program": "dft", "known_error": "In our tests its isomer shifts missed 27 measured ones by 0.12 mm/s on average, and its splittings were typically a quarter off, and too large for tin(II)."}, "notes": ["The parameters are for atoms at rest. Velocities are for the γ ray of 23.87 keV. The splitting has the sign of eQVzz, for the excited level's tabulated quadrupole moment Q of −132 mb (Stone, IAEA, INDC(NDS)-0833, 2021).", "The hyperfine field rests on the calculated magnetic order, leaves out its orbital and dipolar parts, and isn't given as a value. At Sb in Pd₂MnSb it was 15% too large (Phys. Rev. C 13, OSTI 7362589).", "The isomer shift is against CaSnO₃ or SnO₂, from the density at the nucleus by a straight line that is fitted to the measured shifts of 27 sites. How well it ranks similar crystals hasn't been tested.", "Spin–orbit coupling is left out, which can move the gradients at and beside Sn. In our tests it moved some heavy elements' by next to nothing, and Bi's in Bi₂Se₃ by over half.", "The gradients are those of the magnetic state, whose order, uneven filling of the orbitals or slight distortion can give a site a gradient or an asymmetry that the structure's symmetry forbids."], "caution": "The crystal's structure or ground state is in some doubt; see the notes after the results.", "structure": {"cell": {"a": 5.149}, "sites": [["Ti", "6f", 0.244, 0, 0.5], ["Zn", "1a", 0, 0, 0], ["Sn", "1b", 0.5, 0.5, 0.5]], "relaxed_in": "r²SCAN", "starting_structure": "a calculated one from the Open Quantum Materials Database"}, "values": {"sites": {"Sn": {"isomer_shift_mm_per_s": 1.54, "quadrupole_splitting_mm_per_s": 0.04, "Vzz_1e21_V_per_m2": -0.46, "asymmetry": 0.71, "Vzz_axis": "along ⟨100⟩", "contact_hyperfine_field_T": null}}}, "ground_state": {"method": "r²SCAN", "program": "dft", "energy_above_hull_meV_per_atom": 35, "magnetic_order": "antiferromagnetic"}, "notes_on_the_results": {"notes": ["At Sn the calculation gives a contact hyperfine field of zero.", "By Löwdin's projections, Sn's valence shell holds 1.36 s and 3.49 p electrons, of which the p orbital along the axis of Vzz holds 1.16 electrons, and the two across it 1.16 each on average. These counts move charge from anions to cations, so they compare only between sites with like neighbours, and to about 0.03 electron. In our tests an imbalance of under 0.2 electron followed the gradient poorly. In a few test crystals an s electron was worth about +3.6 mm/s of shift, and a p electron −0.4.", "The structure's symmetry would allow no gradient at Sn, but the magnetic order, or a distortion too slight to be shown, breaks that symmetry.", "The remaining notes are on the crystal's structure and ground state.", "DFT often gives a metal weak moments that the real one lacks, so this one's may not be real.", "In its magnetic order, a distortion strains the crystal by up to 0.3%, which is averaged out in the structure that is given."]}, "run_times": {"this_property": ["r²SCAN single point with electric field gradients, 2 runs (16 atoms, spin-polarised): 48 s (320 k-points) and 84 s (700 k-points) on 16 vCPUs (AMD EPYC).", "r²SCAN single point (16 atoms, 432 k-points, spin-polarised): 69 s on 16 vCPUs (AMD EPYC).", "Together these used 54 vCPU-minutes."]}}